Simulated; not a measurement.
{"formula": "Ti3GeC2", "space_group": "P6_3/mmc", "property": "relaxed structure and ground state", "method": {"name": "optB88-vdW", "program": "VASP 6.6.1", "in_general": "The crystal is relaxed with density functional theory in VASP, a plane-wave PAW code, using optB88-vdW, a nonlocal van der Waals functional, with spin. DFT starts from a learned potential's guess (PET-MAD or PET-OMat) where that lies near the starting structure, and from the starting structure too where the guess goes far. A few collinear magnetic orders are tried wherever a moment survives, and the relaxation keeps the starting symmetry unless such an order lowers it. All this is at 0 K, for perfectly ordered crystals, without zero-point energy, spin–orbit coupling or a Hubbard U. VASP gives the energies, forces and stresses, and our own optimiser moves the atoms and the cell, with the stress corrected for the finite cutoff."}, "structure": {"cell": {"a": 3.099, "c": 17.817}, "sites": [["Ti", "2a", 0, 0, 0], ["Ti", "4f", "1/3", "2/3", 0.1327], ["Ge", "2b", 0, 0, 0.25], ["C", "4f", "1/3", "2/3", 0.5719]], "relaxed_in": "optB88-vdW", "starting_structure": "a calculated one from the Materials Project", "before_relaxation": {"space_group": "P6_3/mmc", "cell": {"a": 3.092, "c": 17.814}, "sites": [["Ti", "2a", 0, 0, 0], ["Ti", "4f", "1/3", "2/3", 0.133], ["Ge", "2b", 0, 0, 0.25], ["C", "4f", "1/3", "2/3", 0.572]]}}, "values": {"volume_Å3_per_atom": 12.35, "density_g_per_cm3": 5.39, "formation_energy_eV_per_atom": -0.922, "band_gap_eV": 0.0, "magnetic_order": "none"}, "notes_on_the_results": {"notes": ["Relaxed Ti₃GeC₂: space group P6_3/mmc, 12 atoms in the primitive cell, 12.35 Å³ per atom, 5.39 g/cm³", "Neighbours: Ti1 has 6 C at 2.20 Å and 12 Ti (6 at 2.97 and 6 at 3.10 Å) [TiC₆ octahedron]. Ti2 has 3 C at 2.09 Å, 3 Ge at 2.75 Å and 9 Ti (3 at 2.97 and 6 at 3.10 Å). Ge has 6 Ti at 2.75 Å and 6 Ge at 3.10 Å [anticuboctahedron]. C has 6 Ti (3 at 2.09 and 3 at 2.20 Å) [CTi₆ octahedron, angles 87 to 96°].", "Formation energy: −0.922 eV per atom, from hcp Ti (space group P6_3/mmc), Ge (space group Fd-3m) and graphite (space group P6_3/mmc).", "Magnetism: no moments. No lower state came from starting with parallel spins.", "Band gap (optB88-vdW): none, so it is a metal. The density of states at the Fermi level, averaged over about 0.1 eV, is 0.31 per eV per atom."]}, "run_times": {"this_calculation": ["VASP, optB88-vdW single point, 4 runs (12 atoms): from 59 s (36 k-points, spin-polarised, light settings) to 2.2 min (200 k-points, spin-polarised, light settings) on 16 vCPUs, summing to 6.2 min.", "The learned potential PET-OMat, finite-difference Hessian to precondition DFT's relaxation, 2 runs (12 atoms): 7 to 8 s each on 4 vCPUs (Intel Xeon).", "VASP, optB88-vdW relaxation, 2 runs (12 atoms): 4.0 min (507 k-points, 3 steps) and 4.6 min (200 k-points, 4 steps) on 16 vCPUs.", "VASP, optB88-vdW single point with band energies (12 atoms, 507 k-points, bands at 90 k-points): 3.9 min on 16 vCPUs (AMD EPYC).", "Together these used 5.0 vCPU-hours."]}}